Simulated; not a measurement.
{"subject": "Diffusion of one Cr adatom at a B step (with a triangular microfacet) of Zr(0001)", "series": ["Adatoms at a B step (with a triangular microfacet) of Zr(0001), in which the adatom changes", "Cr adatoms at a B step (with a triangular microfacet) of metals' close-packed faces, in which the substrate's metal changes"], "substrate": "The cell has Zr₁₀₈ and one adatom, in 9.55 × 22.64 Å at 90°, and is 26.2 Å high. It was cut from the hcp crystal (a = 3.185 Å in PBEsol, and r²SCAN+rVV10's c/a of 1.589), with close-packed rows along x, and its lowest 54 atoms are held. The slab is the vicinal (1 0 -1 8) face, whose straight steps have no kinks and lie only four or five rows apart. The clean slab was relaxed in each semilocal method, also from one random shake, which found nothing lower by over 0.02 eV. No other reconstruction was tried, whatever the real face does.", "method": {"PBEsol": "Plane-wave PAW in the DFT code, with a cutoff of 420 eV (the middle of a smooth one), 3 × 2 k-points shifted off Γ, Gaussian smearing of 0.15 eV extrapolated to zero, and a dipole correction. Spin is collinear, with a free moment. Each site and saddle is converged to 0.03 eV/Å on DFT's own forces, and each saddle's DFT curvature along its path is negative or nearly zero, unless a doubt says otherwise. Forces had an SCF tolerance of 1e-6 eV an atom, which is looser than the default. Each energy had the default, and the program's search for lower electronic states. In a magnetic slab that search keeps the order of the slab's moments.", "r²SCAN+rVV10": "Converged in the same way at its own lattice constant (+1.5%), with a cutoff of 510 eV. PBEsol's points didn't give its barriers, so it had a search of its own, from those paths.", "RPBE": "Converged in the same way at its own lattice constant (+2.4%), with a cutoff of 420 eV. PBEsol's points didn't give its barriers, so it had a search of its own, from those paths.", "search": "The learned potential PET-OMat-S v1.0.0 and then PET-MAD-S v1.6.0, corrected to this case's 99 PBEsol points, proposed the structures. From 22 unlike places it found 6 sites and traced 6 paths between sites, and 1 exchange with one surface atom, of which DFT followed the lowest if it came within about 0.6 eV of the hops. Every energy here is DFT's, but which sites a saddle joins, and the stability of each point in other directions, rest on that corrected potential.", "left_out": "The energies have no zero-point or thermal part, and no spin–orbit coupling. The cell is neutral, and the surface has no defects but those named."}, "known_errors": ["Against 5 measured barriers along steps, r²SCAN+rVV10's median error is 35% (0.27 eV), and against 10 measured Ehrlich–Schwoebel barriers it is 0.15 eV (120% of their mean size), with 0.68 eV the worst. PBEsol's are 39% and 136%, and RPBE's 30% and 98%. Always guessing the median measured value would err by 18% and 0.05 eV (44%), so both miss our marks. It was noticed afterwards that one measured descent probably counts from a trap at the step's brink. Counted so, r²SCAN+rVV10's median error falls to 0.10 eV (85%), which still misses. Real steps have kinks, at which descent can be easier. On flat faces, mostly of metals, r²SCAN+rVV10's barriers have a median error of 26% against 87 measurements, which misses our mark of 20%.", "Against 26 measured adsorption energies of metal atoms, nearly all on metals, r²SCAN+rVV10's median error is 26% (0.53 eV; always guessing the measured median gives 15%), and it binds too strongly in 21. That misses our mark of 10%.", "A harder search from other starts, begun on another potential, was made for 7 random cases of this sort (1 slower one had not ended, and may do worse). It changed none of 27 barriers by over 0.03 eV, and 1 more had a value in only one of the searches. Rearranged structures are only met by chance, and it met one over 0.1 eV below the usual search's lowest in none of those cases.", "In 4 random cases at steps, one more layer with a finer k-mesh and more vacuum changed barriers by a mean of 0.02 eV (4% of their mean size) and at most 0.05 eV, and adsorption energies by a mean of 0.01 eV (1% or less of their mean size) and at most 0.01 eV. It changed one case's Ehrlich–Schwoebel barriers by more, from +0.09 to -0.06 eV by a hop, and from -0.07 to -0.16 by exchange. Wider terraces weren't tried. "], "meanings": "An adsorption energy is from the clean slab and the free atom, and is negative where the atom binds. The terrace's hop runs along the step, between the first and second rows behind the edge's own. A barrier for descending counts from the lowest site at the brink, or from the terrace's if the brink has none. An Ehrlich–Schwoebel barrier is the descent's saddle less that of the terrace's hop. In an exchange the adatom takes the place of an atom of the edge, and pushes it out to the step's foot. Exchange on the terrace and along the foot isn't covered, though on some (100) faces it is the terrace's easier move.", "doubts": ["Some of these results are doubtful; see the notes after them."], "energies_eV": {"barrier for hopping on the terrace": {"PBEsol": 0.01, "r²SCAN+rVV10": 0.021, "RPBE": 0.018}, "barrier for hopping along the step's foot": {"PBEsol": 0.064, "r²SCAN+rVV10": 0.084, "RPBE": 0.071}, "barrier for descending by exchange": {"PBEsol": 0.304, "RPBE": 0.321}, "Ehrlich–Schwoebel barrier, by exchange": {"PBEsol": 0.308, "RPBE": 0.359}, "energy at the step's foot, from the terrace": {"PBEsol": -0.628, "r²SCAN+rVV10": -0.471, "RPBE": -0.437}, "adsorption energy at the step's foot": {"PBEsol": -3.609, "r²SCAN+rVV10": -3.216, "RPBE": -2.885}}, "not_found": ["The barrier for descending by a hop isn't given, as the searches disagree on the route. PBEsol's has its top at 1.08 eV, and at 1.55 in RPBE, whose own search found another at 0.92. Which of them is right wasn't settled."], "agreement_between_methods": ["The barrier for hopping along the step's foot spans 0.020 eV among these 3 methods, or 27% of their mean size.", "The adsorption energy at the step's foot spans 0.724 eV among these 3 methods, or 22% of their mean size.", "They agree on the sign of each energy that more than one of them gives."], "rates_per_second": {"about": "At 25, 100, 250 and 400 °C, for crossing one copy of that saddle from the site that its barrier counts from, by transition-state theory with no tunnelling or recrossing. Every method takes PBEsol's prefactors, which treat the adatom alone, on a held slab, as a quantum harmonic oscillator. The prefactors haven't been checked against measurements, and an error of 0.1 eV in a barrier changes a rate 49-fold at 25 °C and 5.6-fold at 400 °C.", "hopping on the terrace": {"prefactor": "1.5e12, 1.5e12, 1.5e12, 1.5e12 (from vibrations of 1.6, 2.7 and 4.2 THz at the site, and 2.7 and 4.4 THz across the saddle)", "note": "The barrier is under 3 kT from 25 °C in PBEsol, r²SCAN+rVV10 and RPBE. The motion is then no longer by separate hops, and the rate is only a scale.", "PBEsol": "1.0e12, 1.1e12, 1.2e12, 1.3e12", "r²SCAN+rVV10": "6.6e11, 7.8e11, 9.4e11, 1.0e12", "RPBE": "7.4e11, 8.6e11, 1.0e12, 1.1e12", "fastest_over_slowest": "1.5, 1.4, 1.3, 1.2"}, "hopping along the step's foot": {"prefactor": "3.6e12, 3.6e12, 3.6e12, 3.6e12 (from vibrations of 2.5, 4.0 and 5.1 THz at the site, and 3.4 and 4.1 THz across the saddle)", "note": "The barrier is under 3 kT from 25 °C in PBEsol and RPBE, and from 100 °C in r²SCAN+rVV10. The motion is then no longer by separate hops, and the rate is only a scale.", "PBEsol": "3.0e11, 4.9e11, 8.7e11, 1.2e12", "r²SCAN+rVV10": "1.4e11, 2.6e11, 5.6e11, 8.4e11", "RPBE": "2.3e11, 4.0e11, 7.4e11, 1.0e12", "fastest_over_slowest": "2.2, 1.9, 1.6, 1.4"}, "descending by exchange": {"prefactor": "1.5e12, 1.5e12, 1.5e12, 1.5e12 (assumed to be that for hopping on the terrace, so these rates may be tenfold off or more)", "PBEsol": "1.1e7, 1.2e8, 1.8e9, 7.9e9", "r²SCAN+rVV10": "2.8e6, 4.0e7, 8.1e8, 4.3e9", "RPBE": "5.6e6, 6.9e7, 1.2e9, 5.9e9", "fastest_over_slowest": "3.9, 3, 2.2, 1.8"}}, "sites_and_saddles_in_PBEsol": {"terrace site": {"nearest_neighbours_A": "1 Zr at 2.65, 1 Zr at 2.70, 1 Zr at 2.91", "distance_beyond_the_edge's_row_A": -3.89, "height_over_the_edge's_row_A": 2.06, "most_displaced_atom_of_the_slab": "Zr, by 0.18 Å", "adatom's_Hirshfeld_moment_muB": 3.74, "cell's_moment_muB": 2.8, "change_in_the_work_function_eV": -0.1, "atoms_around_the_adatom_A": "Cr 0.00 0.00 0.00; Zr -0.35 -1.14 -2.37; Zr 1.27 1.64 -1.73; Zr -1.89 1.53 -1.59; Zr 2.71 -1.13 -2.12; Zr -3.50 -1.18 -2.17"}, "saddle on the terrace": {"energy_over_the_terrace_site_eV": 0.01, "nearest_neighbours_A": "1 Zr at 2.68, 1 Zr at 2.69, 1 Zr at 2.99", "distance_beyond_the_edge's_row_A": -4.24, "height_over_the_edge's_row_A": 2.1, "most_displaced_atom_of_the_slab": "Zr, by 0.17 Å", "adatom's_Hirshfeld_moment_muB": 3.86, "cell's_moment_muB": 3.05, "change_in_the_work_function_eV": -0.11, "adatom's_rough_share_of_the_motion_along_the_path": 0.9, "atoms_around_the_adatom_A": "Cr 0.00 0.00 0.00; Zr -1.12 -0.79 -2.30; Zr 0.49 2.02 -1.71; Zr 1.96 -0.76 -2.14; Zr -2.65 1.86 -1.47; Zr 3.67 1.91 -1.50"}, "site at the brink": {"energy_over_the_terrace_site_eV": 0.014, "nearest_neighbours_A": "1 Zr at 2.55, 1 Zr at 2.69, 1 Zr at 2.70", "distance_beyond_the_edge's_row_A": -1.21, "height_over_the_edge's_row_A": 1.9, "most_displaced_atom_of_the_slab": "Zr, by 0.25 Å", "adatom's_Hirshfeld_moment_muB": 3.38, "cell's_moment_muB": 2.62, "change_in_the_work_function_eV": -0.05, "atoms_around_the_adatom_A": "Cr 0.00 0.00 0.00; Zr -0.01 -1.10 -2.30; Zr 1.49 1.64 -1.53; Zr -1.51 1.63 -1.53; Zr 3.08 -0.98 -1.95; Zr -3.11 -0.98 -1.95"}, "saddle of the descent by a hop, whose barrier isn't given": {"energy_over_the_terrace_site_eV": 1.094, "nearest_neighbours_A": "1 Zr at 2.19, 1 Zr at 2.20", "distance_beyond_the_edge's_row_A": 0.83, "height_over_the_edge's_row_A": 0.65, "most_displaced_atom_of_the_slab": "Zr, by 0.67 Å", "adatom's_Hirshfeld_moment_muB": 0.0, "change_in_the_work_function_eV": 0.05, "adatom's_rough_share_of_the_motion_along_the_path": 0.8, "atoms_around_the_adatom_A": "Cr 0.00 0.00 0.00; Zr 2.04 -0.36 -0.72; Zr -2.04 -0.37 -0.72; Zr 0.00 0.48 -2.70; Zr 0.00 -2.65 -1.12; Zr -1.59 3.15 -2.22; Zr 1.59 3.15 -2.22"}, "saddle of the descent by exchange": {"energy_over_the_terrace_site_eV": 0.318, "nearest_neighbours_A": "1 Zr at 2.48, 1 Zr at 2.58, 2 Zr at 2.77", "distance_beyond_the_edge's_row_A": -1.21, "height_over_the_edge's_row_A": 1.39, "most_displaced_atom_of_the_slab": "Zr, by 0.65 Å", "adatom's_Hirshfeld_moment_muB": 2.76, "cell's_moment_muB": 2.39, "change_in_the_work_function_eV": 0.0, "adatom's_rough_share_of_the_motion_along_the_path": 0.6, "atoms_around_the_adatom_A": "Cr 0.00 0.00 0.00; Zr -0.78 2.08 -1.10; Zr 1.26 -1.52 -1.67; Zr -2.07 -1.13 -1.45; Zr 2.15 1.32 -1.16; Zr -0.33 0.16 -3.54"}, "site at the step's foot": {"energy_over_the_terrace_site_eV": -0.628, "nearest_neighbours_A": "1 Zr at 2.31, 1 Zr at 2.54, 1 Zr at 2.67, 1 Zr at 2.68", "distance_beyond_the_edge's_row_A": 1.96, "height_over_the_edge's_row_A": -0.53, "most_displaced_atom_of_the_slab": "Zr, by 0.38 Å", "adatom's_Hirshfeld_moment_muB": 1.6, "cell's_moment_muB": 1.14, "change_in_the_work_function_eV": 0.01, "atoms_around_the_adatom_A": "Cr 0.00 0.00 0.00; Zr -0.02 -2.29 0.36; Zr -0.02 2.01 -1.55; Zr 1.54 -0.74 -2.05; Zr -1.57 -0.74 -2.04; Zr 3.12 -1.96 0.09; Zr -3.17 -1.96 0.09; Zr 3.10 1.80 -1.28; Zr -3.13 1.80 -1.28"}, "saddle along the step's foot": {"energy_over_the_terrace_site_eV": -0.564, "nearest_neighbours_A": "1 Zr at 2.60, 1 Zr at 2.80, 1 Zr at 2.82, 2 Zr at 2.89", "distance_beyond_the_edge's_row_A": 2.27, "height_over_the_edge's_row_A": -0.34, "most_displaced_atom_of_the_slab": "Zr, by 0.18 Å", "adatom's_Hirshfeld_moment_muB": 3.22, "cell's_moment_muB": 2.65, "change_in_the_work_function_eV": 0.05, "adatom's_rough_share_of_the_motion_along_the_path": 0.59, "atoms_around_the_adatom_A": "Cr 0.00 0.00 0.00; Zr 0.17 -1.04 -2.38; Zr -1.36 -2.44 -0.09; Zr -1.41 1.72 -1.72; Zr 1.69 -2.33 -0.12; Zr 1.72 1.63 -1.65; Zr -2.99 -1.03 -2.18"}}, "clean_surface": {"work_function_eV": {"PBEsol": 3.9, "r²SCAN+rVV10": 3.82, "RPBE": 3.65}, "largest_Hirshfeld_moment_of_an_atom_muB": {"PBEsol": 0.0, "r²SCAN+rVV10": 0.97, "RPBE": 0.48}}, "free_atom": {"moment_muB": {"PBEsol": 6.0, "r²SCAN+rVV10": 6.0, "RPBE": 6.0}}, "notes_on_the_results": {"doubts": ["The search in RPBE ended with a site or path that DFT hadn't converged and that might change a barrier.", "In RPBE the routes are those of an earlier round of the search. The last round's corrected potential lost one of them, or put its site or top at a point that DFT hadn't converged, within 0.1 eV.", "For the saddle of the descent by exchange, site at the step's foot, saddle along the step's foot and clean slab, the program warned in RPBE that it couldn't confirm the electronic state as the lowest.", "The methods give the adatom unlike spins at its lowest site, with 1.6 μB in PBEsol, 4.0 μB in r²SCAN+rVV10 and 3.8 μB in RPBE.", "The clean slab is magnetic in r²SCAN+rVV10 (up to 0.97 μB on an atom) and RPBE (up to 0.48 μB on an atom), but not in PBEsol. That magnetism may be an error of the functional, which its values then carry."]}, "run_times": ["r²SCAN+rVV10 relaxation of a bulk metal in the DFT code (2 atoms): 15 s on 8 vCPUs (AMD EPYC).", "r²SCAN+rVV10 relaxation of a clean slab (108 atoms): 308 s on one H100.", "PBEsol relaxation of a bulk metal in the DFT code (2 atoms): 10 s on 8 vCPUs (AMD EPYC).", "PBEsol relaxation of a clean slab, 2 runs (108 atoms): 24 to 37 s each on one H100.", "search for sites and paths on the learned potential PET-OMat-S v1.0.0 (109 atoms): 3,001 s on 8 vCPUs (Intel Xeon).", "PBEsol single points that steer the search in the DFT code, 23 runs (109 atoms): 17 to 31 s each on one H100.", "search for sites and paths on the learned potential PET-MAD-S v1.6.0, corrected to the DFT points so far, 2 runs (109 atoms): 1,013 to 2,113 s each on 16 vCPUs (AMD EPYC, Intel Xeon).", "PBEsol points that settle a minimum, and its search for lower states, in the DFT code, 4 runs (109 atoms): 56 to 134 s each on one H100.", "PBEsol points that settle a saddle, and its search for lower states, in the DFT code, 8 runs (109 atoms): 56 to 176 s each on one H100.", "search for sites and paths on the learned potential PET-MAD-S v1.6.0, corrected to the DFT points so far, 14 runs (109 atoms): 226 to 993 s each on 8 vCPUs (AMD EPYC, Intel Xeon).", "PBEsol single point of a clean slab, with the search for lower states, in the DFT code (108 atoms): 32 s on one H100.", "PBEsol states of a free atom in the DFT code (1 atoms): 10 s on 8 vCPUs (AMD EPYC).", "PBEsol single points for the adatom's vibrations in the DFT code, 6 runs (109 atoms): 35 to 64 s each on one H100.", "r²SCAN+rVV10 single point of a clean slab, with the search for lower states, in the DFT code (108 atoms): 79 s on one H100.", "r²SCAN+rVV10 states of a free atom in the DFT code (1 atoms): 31 s on 8 vCPUs (AMD EPYC).", "r²SCAN+rVV10 points that settle a minimum, and its search for lower states, in the DFT code, 5 runs (109 atoms): 133 to 251 s each on one H100.", "r²SCAN+rVV10 points that settle a saddle, and its search for lower states, in the DFT code, 9 runs (109 atoms): 121 to 350 s each on one H100.", "r²SCAN+rVV10 single points that steer the search in the DFT code, 4 runs (109 atoms): 107 to 132 s each on one H100.", "RPBE relaxation of a bulk metal in the DFT code (2 atoms): 9 s on 8 vCPUs (AMD EPYC).", "RPBE relaxation of a clean slab, 2 runs (108 atoms): 90 to 130 s each on one H100.", "RPBE single point of a clean slab, with the search for lower states, in the DFT code (108 atoms): 110 s on one H100.", "RPBE states of a free atom in the DFT code (1 atoms): 10 s on 8 vCPUs (AMD EPYC).", "RPBE points that settle a minimum, and its search for lower states, in the DFT code, 5 runs (109 atoms): 130 to 234 s each on one H100.", "RPBE points that settle a saddle, and its search for lower states, in the DFT code, 19 runs (109 atoms): 92 to 697 s each on one H100.", "RPBE single points that steer the search in the DFT code, 4 runs (109 atoms): 92 to 102 s each on one H100."]}